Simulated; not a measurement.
{"formula": "Pd5CuAg2", "space_group": "I4/mmm", "property": "relaxed structure and formation energy", "method": {"name": "r²SCAN", "program": "dft", "known_error": "On alloys and other crystals with few anions or none in our tests, it missed measured formation enthalpies by 0.05 eV per atom and volumes by 1.5% on average. Its competing phases and elements may have used any of our builds. Put on one zero, their energies agreed within 0.13 meV per atom in nine of ten, but about one magnetic run in fifty ended in another state."}, "notes": ["A learned potential took the relaxation's first steps, and DFT finished it. No distortion of lower symmetry was looked for, except any that an order of spins or orbitals brings, so the crystal may be unstable against one.", "The hull is built from a list of measured and predicted phases of these elements, in the same method. Most of those were relaxed by a learned potential and then loosely by DFT, which in a few left the potential's cell as it was.", "In our tests the cohesive energies of 22 transition metals missed by 0.4 eV per atom on average, and a compound carries its elements' errors in proportion.", "The states at the Fermi level are averaged over about 0.1 eV.", "A label such as Pd1 counts that element's sites, in the structure's order.", "The formation energy is relative to fcc Pd (ferromagnetic in r²SCAN, unlike the real metal; the moments lower that metal by about 10 meV per Pd atom), fcc Cu and fcc Ag.", "Our list of phases has no other structure of this formula, so none was compared."], "caution": "Some of these results are doubtful; see the notes after them.", "values": {"formation_energy_eV_per_atom": 0.01, "energy_above_hull_meV_per_atom": 79, "cohesive_energy_eV_per_atom": 3.76, "band_gap_eV": 0.0, "states_at_fermi_level_per_eV_per_atom": 0.74, "unenhanced_sommerfeld_coefficient_mJ_per_K2_per_mol_of_atoms": 1.76, "density_g_per_cm3": 11.07, "volume_Å3_per_atom": 15.21, "magnetic_order": "none", "dimensions_of_bonding": 3, "is_polar": false, "nearest_neighbours_Å": {"Pd–Ag": 2.71, "Pd–Cu": 2.71, "Pd–Pd": 2.71}, "neighbours": {"Pd1": "8 Pd at 2.71 Å and 2 Cu at 2.91 Å", "Pd2": "4 Pd (2 at 2.71 and 2 at 2.91 Å), 2 Cu at 2.71 Å and 4 Ag at 2.71 Å", "Cu": "10 Pd (8 at 2.71 and 2 at 2.91 Å)", "Ag": "8 Pd at 2.71 Å and 2 Ag at 2.91 Å"}, "shortest_distances_of_other_pairs_Å": {"Cu–Ag": 3.23}, "lowest_mixture_of_other_formulas": [{"formula": "PdAg", "space_group": "R-3m", "share_of_atoms": 0.5, "formation_energy_eV_per_atom": -0.076, "structure_is_from": "the Materials Project"}, {"formula": "PdCu", "space_group": "Pm-3m", "share_of_atoms": 0.25, "formation_energy_eV_per_atom": -0.124, "structure_is_from": "the Materials Project"}, {"formula": "Pd", "share_of_atoms": 0.25}], "energy_above_that_mixture_meV_per_atom": 79}, "structure": {"cell": {"a": 6.468, "c": 5.818}, "sites": [["Pd", "2a", 0, 0, 0], ["Pd", "8f", 0.25, 0.25, 0.25], ["Cu", "2b", 0, 0, 0.5], ["Ag", "4c", 0, 0.5, 0]], "relaxed_in": "r²SCAN", "before_relaxation": {"source": "a calculated one from the Alexandria database", "space_group": "I4/mmm", "cell": {"a": 6.466, "c": 6.045}, "sites": [["Pd", "2a", 0, 0, 0], ["Pd", "8f", 0.25, 0.25, 0.25], ["Cu", "2b", 0, 0, 0.5], ["Ag", "4c", 0, 0.5, 0]]}}, "notes_on_the_results": {"notes": ["In a separate calculation of its elastic constants at 0 K, a strain lowered the structure's energy, so it came out mechanically unstable. These values are for it undistorted.", "No lower state came from starting with parallel or opposed spins."]}, "run_times": {"relaxation_and_ground_state": ["The learned potential PET-MAD, first guess at the structure, which DFT may not use (8 atoms): 16 s on 4 vCPUs (AMD EPYC).", "r²SCAN single point, 7 runs: from 9 s (8 atoms, 256 k-points, light settings) to 41 s (16 atoms, 128 k-points, spin-polarised, light settings) on 4 vCPUs (Intel Xeon), summing to 2.3 min.", "r²SCAN single point, 2 runs (16 atoms, 128 k-points, spin-polarised, light settings): 13 s each on 16 vCPUs (AMD EPYC).", "r²SCAN relaxation (8 atoms, 7×7×7 k-mesh, 7 steps): 51 s on 4 vCPUs (Intel Xeon).", "r²SCAN relaxation (8 atoms, 9×9×9 k-mesh, 7 steps): 6 s on 16 vCPUs (AMD EPYC).", "r²SCAN single point with band energies (8 atoms, 360 k-points, bands at 163 k-points): 26 s on 4 vCPUs (Intel Xeon).", "Together these used 24 vCPU-minutes."]}}